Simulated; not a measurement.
{"formula": "C2H3CuN4", "space_group": "P2_1/c", "property": "electric field gradients and quadrupole couplings", "method": {"name": "r²SCAN+rVV10", "program": "dft", "known_error": "In our tests on 74 crystals, 83 quadrupole couplings of various elements lay typically 10% from the measured ones, and within 25% four times in five, though small ones can be far off."}, "notes": ["The gradients are for atoms at rest. Vzz is the tensor's principal value of largest size. A coupling is the size of eQVzz/h, for the isotope's tabulated quadrupole moment Q (Stone, IAEA, INDC(NDS)-0833, 2021). A site's number counts its element's sites in the structure's order.", "Our tests had no ²H, and no ¹⁴N in a molecule. Where water or a CH₃, NH₃ or NH₄ group turns, a measured coupling is an average, and can be far smaller.", "The remaining notes are on the crystal's structure and ground state.", "The gap in r²SCAN+rVV10 is typically 20 to 30% too narrow, by our tests."], "values": {"sites": {"Cu": {"Vzz_1e21_V_per_m2": 17.8, "asymmetry": 0.07, "Vzz_axis": "at 86° to its shortest bond (to N)", "isotope": "63Cu", "quadrupole_coupling_size_MHz": 94.8, "highest_NQR_line_MHz": 47.4}, "C1": {"Vzz_1e21_V_per_m2": -1.66, "asymmetry": 0.39}, "C2": {"Vzz_1e21_V_per_m2": 1.11, "asymmetry": 0.46}, "N1": {"Vzz_1e21_V_per_m2": 6.73, "asymmetry": 0.69, "isotope": "14N", "quadrupole_coupling_size_MHz": 3.33, "highest_NQR_line_MHz": 3.07}, "N2": {"Vzz_1e21_V_per_m2": 7.41, "asymmetry": 0.23, "isotope": "14N", "quadrupole_coupling_size_MHz": 3.66, "highest_NQR_line_MHz": 2.96}, "N3": {"Vzz_1e21_V_per_m2": 4.23, "asymmetry": 0.71, "isotope": "14N", "quadrupole_coupling_size_MHz": 2.09, "highest_NQR_line_MHz": 1.94}, "N4": {"Vzz_1e21_V_per_m2": -8.8, "asymmetry": 0.24, "isotope": "14N", "quadrupole_coupling_size_MHz": 4.35, "highest_NQR_line_MHz": 3.52}, "H1": {"Vzz_1e21_V_per_m2": 2.85, "asymmetry": 0.08, "isotope": "2H", "quadrupole_coupling_size_MHz": 0.197, "highest_NQR_line_MHz": 0.152}, "H2": {"Vzz_1e21_V_per_m2": 3.63, "asymmetry": 0.14, "isotope": "2H", "quadrupole_coupling_size_MHz": 0.251, "highest_NQR_line_MHz": 0.197}, "H3": {"Vzz_1e21_V_per_m2": 3.5, "asymmetry": 0.15, "isotope": "2H", "quadrupole_coupling_size_MHz": 0.242, "highest_NQR_line_MHz": 0.191}}}, "structure": {"cell": {"a": 3.427, "b": 10.279, "c": 10.35, "beta": 97.38}, "sites": [["Cu", "4e", 0.1331, 0.1153, 0.3918], ["C", "4e", 0.0484, 0.1209, 0.7762], ["C", "4e", 0.2535, 0.2462, 0.1451], ["N", "4e", 0.0335, 0.0582, 0.6642], ["N", "4e", 0.1651, 0.1457, 0.5772], ["N", "4e", 0.1814, 0.2445, 0.7701], ["N", "4e", 0.3865, 0.134, 0.0929], ["H", "4e", 0.0371, 0.5771, 0.6368], ["H", "4e", 0.472, 0.6529, 0.4853], ["H", "4e", 0.4399, 0.5819, 0.3387]], "relaxed_in": "r²SCAN+rVV10", "starting_structure": "a measured one from the Crystallography Open Database"}, "ground_state": {"method": "r²SCAN+rVV10", "program": "dft", "energy_above_hull_meV_per_atom": 147, "magnetic_order": "none"}, "notes_on_the_results": {"notes": ["Among the atoms of Cu, Vzz lies along 2 different directions.", "By Löwdin's projections, Cu's d orbitals hold 9.74 electrons, and dxy + dx²−y² − (dxz + dyz)/2 − dz² is 0.00, with z along the axis of Vzz. These counts move charge from anions to cations, so they compare only between sites with like neighbours, and to about 0.03 electron. A positive imbalance makes Vzz more positive, but uneven p orbitals, which aren't counted, often outweigh it.", "The remaining notes are on the crystal's structure and ground state.", "Its volume ends 7% smaller than in the measured structure from which it began. The calculation leaves out thermal and zero-point expansion."]}, "run_times": {"this_property": ["r²SCAN+rVV10 single point with electric field gradients (40 atoms, 108 k-points): 21 s on 16 vCPUs (AMD EPYC).", "r²SCAN+rVV10 single point (40 atoms, 108 k-points): 27 s on 16 vCPUs (AMD EPYC).", "Together these used 13 vCPU-minutes."]}}